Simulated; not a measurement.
{"formula": "Na4P3", "space_group": "Cmcm", "property": "lattice thermal conductivity", "of": {"temperature_K": 300}, "method": {"name": "the phonons' Boltzmann equation with three-phonon, four-phonon and isotope scattering but none by electrons, and wave-like tunnelling between branches, on forces from r²SCAN", "program": "The DFT code, phono3py 4.13 and FourPhonon 1.3, with our own scripts for the force constants", "known_error": "In our test on six metals, against the lattice's part in published calculations that have the electrons' scattering, three came within 15% and three were about 2 to 4 times too high, and four carbides and nitrides that we checked for their high values were 4 to 9 times too high."}, "notes": ["The conductivity is a mean over directions, for the perfect lattice as it is at 0 K, whether or not that survives to this temperature.", "The force constants were fitted to the forces in 100 randomly displaced supercells, without the long-range forces of Born charges, which need a gap.", "In r²SCAN the crystal has no gap, or one of under 0.1 eV. Heat that electrons carry, which is most of a good metal's, is left out, and so is their scattering of phonons. In our test, InAs, InSb and black phosphorus, whose calculated gaps are under 0.1 eV, came within 13% of their measured conductivities. Cu, TiC and θ-TaN came within 15% of the lattice's part in published calculations that have that scattering, but W was 4 times as high. Al was about 2 to 3.5 times as high as published even without it. TiN, HfN, TaC and NbC, which were checked for their high values, were 4 to 9 times as high as published lattice parts.", "The strongest bonds set the cubic forces' share, which says little of a loosely held atom.", "The carriers' medians are weighted by the heat that each mode carries, and that of the free path needn't be the product of the other two. These medians follow whichever modes still carry the heat, so more scattering can raise them.", "Branches are counted from the lowest at each wavevector.", "The phonons' mesh has 650 wavevectors, and a listed mode's share of the heat is that of all its equivalent wavevectors together. The modes nearest Γ also stand for the longer waves that the mesh misses, so their shares, and those of the lowest frequencies, depend on the mesh.", "Tunnelling between branches is in the conductivity, and is left out of the shares of the heat and of the medians.", "An element's sites are numbered in the order in which the structure lists them.", "The heat capacity and the diffusivity too are the vibrations' alone.", "The supercells' electrons are smeared by 0.2 eV, which weakens any anomaly that comes from the Fermi surface.", "Wavevectors q are in the reciprocal axes of the conventional cell."], "structure": {"cell": {"a": 4.401, "b": 10.048, "c": 13.753}, "sites": [["Na", "4a", 0, 0, 0], ["Na", "4c", 0, 0.0116, 0.25], ["Na", "8f", 0, 0.3002, 0.1074], ["P", "4c", 0, 0.7165, 0.25], ["P", "8f", 0, 0.3973, 0.6159]], "relaxed_in": "r²SCAN", "starting_structure": "a calculated one from the Open Quantum Materials Database"}, "values": {"conductivity_W_per_m_K": 1.4, "conductivity_by_axis_W_per_m_K": {"a": 1.8, "b": 1.2, "c": 1.2}, "isotopically_pure_conductivity_W_per_m_K": 1.4, "conductivity_in_100_nm_grains_W_per_m_K": 1.3, "conductivity_by_axis_within_one_100_nm_grain_W_per_m_K": {"a": 1.6, "b": 1.1, "c": 1.1}, "frequency_below_which_heat_is_carried_in_100_nm_grains_cm-1": {"50%": 75, "90%": 163}, "percent_of_heat_by_the_lowest_three_branches_in_100_nm_grains": 45, "lattice_thermal_diffusivity_mm2_per_s": 0.81, "isochoric_heat_capacity_MJ_per_m3_K": 1.77, "heat_carriers": {"median_free_path_nm": 6.8, "median_speed_km_per_s": 2.6, "median_lifetime_ps": 2.7, "percent_of_heat_capacity_that_carries_half_the_heat": 1.4}, "frequency_below_which_heat_is_carried_cm-1": {"50%": 66, "90%": 156}, "percent_of_heat_by_frequency_cm-1": {"0 to 20": 5, "20 to 40": 24, "40 to 60": 17, "60 to 80": 15, "80 to 100": 15, "100 to 120": 7, "120 to 140": 5, "140 to 160": 3, "160 to 180": 3, "180 to 200": 3, "over 200": 3}, "percent_of_heat_by_branch": {"1": 14, "2": 17, "3": 21, "4": 9, "5": 8, "6": 5, "7 to 42": 26}, "modes_that_carry_the_most_heat": [{"branch": 3, "at": "q = (1/13, 0, 0)", "equivalent_wavevectors": 2, "frequency_cm-1": 32, "speed_km_per_s": 5.4, "lifetime_ps": 19, "percent_of_heat": 3.6}, {"branch": 3, "at": "q = (1/13, 1/5, 0)", "equivalent_wavevectors": 4, "frequency_cm-1": 48, "speed_km_per_s": 5.3, "lifetime_ps": 6.3, "percent_of_heat": 2.1}, {"branch": 3, "at": "q = (1/13, 0, 1/5)", "equivalent_wavevectors": 4, "frequency_cm-1": 41, "speed_km_per_s": 5.3, "lifetime_ps": 6.5, "percent_of_heat": 1.9}, {"branch": 2, "at": "q = (1/13, 0, 0)", "equivalent_wavevectors": 2, "frequency_cm-1": 20, "speed_km_per_s": 3.5, "lifetime_ps": 20, "percent_of_heat": 1.6}, {"branch": 3, "at": "q = (0, 1/5, 0)", "equivalent_wavevectors": 2, "frequency_cm-1": 32, "speed_km_per_s": 4.7, "lifetime_ps": 9.3, "percent_of_heat": 1.6}, {"branch": 3, "at": "q = (0, 0, 1/5)", "equivalent_wavevectors": 2, "frequency_cm-1": 24, "speed_km_per_s": 4.7, "lifetime_ps": 14, "percent_of_heat": 1.6}, {"branch": 2, "at": "q = (1/13, 1/5, 1/5)", "equivalent_wavevectors": 8, "frequency_cm-1": 31, "speed_km_per_s": 2.9, "lifetime_ps": 8.6, "percent_of_heat": 1.5}, {"branch": 2, "at": "q = (0, 0, 1/5)", "equivalent_wavevectors": 2, "frequency_cm-1": 16, "speed_km_per_s": 3.4, "lifetime_ps": 26, "percent_of_heat": 1.5}], "heat_capacity_weighted_anharmonic_linewidth_percent_of_frequency": 3.4, "cubic_forces_at_classical_thermal_displacements_percent_of_harmonic": 26, "four_phonon_percent_of_heat_carrying_phonons_scattering": 12, "tunnelling_percent_of_conductivity": 17}, "ground_state": {"method": "r²SCAN", "program": "dft", "energy_above_hull_meV_per_atom": 3, "magnetic_order": "none"}, "notes_on_the_results": {"notes": ["The conductivity would be 13% higher without four-phonon scattering, and 1% lower in the relaxation-time approximation.", "Our own correction for the longest sound waves, which phono3py's mesh samples poorly, gives 9% of the conductivity.", "The grains' walls are taken to scatter every phonon. The conductivity in grains includes 0.25 W/(m K) of tunnelling, which was calculated again with the walls' scattering added to the modes' widths. The values by axis within one grain include tunnelling.", "Tunnelling isn't calculated again for the mean values without four-phonon scattering and with one isotope of each element, but is held at 0.25 W/(m K).", "By the fitted force constants, the lowest optical mode at Γ is 68 cm⁻¹, moving the atoms mostly along b, with 83% of its kinetic energy on Na (53% on Na1 and 30% on Na3) and 17% on P (14% on P2); and the lowest mode of the waves that double the cell, at q = (0, 0, 1/2), is 36 cm⁻¹, moving the atoms mostly along b, with 51% of its kinetic energy on Na (27% on Na3 and 13% on Na1) and 49% on P (31% on P2 and 17% on P1). Under 40 cm⁻¹ the fit can be off by tens of cm⁻¹, and can hide a weak instability. A mode can be low because its atoms are heavy, so these shares needn't show which atom is held most loosely.", "A separate calculation of its harmonic spectrum, by frozen waves, found no imaginary mode at its own wavevectors."]}, "run_times": {"this_property": ["Drawing of randomly displaced supercells: 1 s on 4 vCPUs (AMD EPYC).", "r²SCAN single point, 104 runs: from 12 s (70 atoms, 12 k-points) to 81 s (70 atoms, 20 k-points) on 16 vCPUs, summing to 57 min.", "phono3py and FourPhonon, phonon Boltzmann transport with three-phonon scattering and randomly sampled four-phonon processes, after a fit of force constants to given forces (14 atoms, 650 three-phonon q-points): 4.0 min on 16 vCPUs (AMD EPYC).", "Together these used 16 vCPU-hours."]}}